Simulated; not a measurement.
{"formula": "SrCa3Pt", "space_group": "Pmn2_1", "property": "relaxed structure and formation energy", "method": {"name": "r²SCAN+rVV10", "program": "our DFT code", "known_error": "On layered crystals in our tests, it missed measured formation enthalpies by 0.08 eV per atom and volumes by 1.9% on average. Its competing phases and elements may have used any of our builds. Put on one zero, their energies agreed within 0.13 meV per atom in nine of ten, but about one magnetic run in fifty ended in another state."}, "notes": ["A learned potential took the relaxation's first steps, and DFT finished it. No distortion of lower symmetry was looked for, except any that an order of spins or orbitals brings, so the crystal may be unstable against one.", "The values with spin–orbit coupling rest on a further run, with no atom moved. All the others leave it out. In our tests on six compounds, our DFT code and VASP differed by 0.01 eV per atom on average in the coupling's effect on the formation energy.", "The hull is built from a list of measured and predicted phases of these elements, in the same method. Most of those were relaxed by a learned potential and then loosely by DFT, which in a few left the potential's cell as it was.", "In our tests the cohesive energies of 22 transition metals missed by 0.4 eV per atom on average, and a compound carries its elements' errors in proportion.", "The states at the Fermi level are averaged over about 0.1 eV.", "A label such as Ca1 counts that element's sites, in the structure's order.", "The formation energy is relative to fcc Sr (ferromagnetic in r²SCAN+rVV10, unlike the real metal; the moments lower that metal by about 8 meV per Sr atom), fcc Ca and fcc Pt."], "caution": "Some of these results are doubtful; see the notes after them.", "structure": {"cell": {"a": 8.039, "b": 7.035, "c": 6.701}, "sites": [["Sr", "2a", 0, 0.1621, 0], ["Ca", "2a", 0, 0.8264, 0.4911], ["Ca", "4b", 0.2485, 0.3421, 0.4929], ["Pt", "2a", 0, 0.5087, 0.2465]], "relaxed_in": "r²SCAN+rVV10", "before_relaxation": {"source": "a calculated one from the Alexandria database", "space_group": "Pmn2_1", "cell": {"a": 8.081, "b": 7.05, "c": 6.725}, "sites": [["Sr", "2a", 0, 0.1617, 0], ["Ca", "2a", 0, 0.8272, 0.495], ["Ca", "4b", 0.2484, 0.34, 0.4944], ["Pt", "2a", 0, 0.509, 0.2482]]}}, "values": {"formation_energy_eV_per_atom": -0.449, "energy_above_hull_meV_per_atom": 41, "cohesive_energy_eV_per_atom": 3.39, "band_gap_eV": 0.0, "states_at_fermi_level_per_eV_per_atom": 0.6, "unenhanced_sommerfeld_coefficient_mJ_per_K2_per_mol_of_atoms": 1.42, "density_g_per_cm3": 3.53, "volume_Å3_per_atom": 37.9, "magnetic_order": "none", "formation_energy_with_spin_orbit_eV_per_atom": -0.425, "band_gap_with_spin_orbit_eV": 0.0, "states_at_fermi_level_with_spin_orbit_per_eV_per_atom": 0.61, "dimensions_of_bonding": 2, "is_polar": true, "nearest_neighbours_Å": {"Ca–Pt": 2.77, "Sr–Pt": 2.95}, "neighbours": {"Sr": "1 Pt at 2.95 Å", "Ca1": "1 Pt at 2.77 Å", "Ca2": "2 Pt at 2.84 Å (134° apart)", "Pt": "5 Ca (1 at 2.77 and 4 at 2.84 Å) and 1 Sr at 2.95 Å"}, "shortest_distances_of_other_pairs_Å": {"Ca–Ca": 3.95}, "lowest_mixture_of_other_formulas": [{"formula": "Ca5Pt2", "space_group": "C2/c", "share_of_atoms": 0.7, "formation_energy_eV_per_atom": -0.699, "structure_is_from": "the Materials Project"}, {"formula": "Sr", "share_of_atoms": 0.2}, {"formula": "Ca", "share_of_atoms": 0.1}], "energy_above_that_mixture_meV_per_atom": 41}, "notes_on_the_results": {"notes": ["The strongest bonds, judged by their lengths, form layers, and the shortest contact between those is Sr–Ca at 4.05 Å.", "Another structure of this formula, one from OQMD in space group Cmmm, lies 10 meV per atom below the crystal. That structure has a formation energy of −0.459 eV per atom and 34.9 Å³ per atom, and is listed with 10 atoms in its primitive cell. On its own mesh of k-points, that structure's gap is zero in r²SCAN+rVV10.", "No moments survive from a start with parallel spins. The first, coarse run had moments, which died in the relaxation.", "The Sr–Ca contact of 4.05 Å isn't counted as a bond, but is at most 5% longer than the mean of the bonds in the metals Sr and Ca, so the crystal's bonding may well be three-dimensional after all."]}, "run_times": {"relaxation_and_ground_state": ["The learned potential PET-MAD, first guess at the structure, which DFT may not use (10 atoms): 10 s on 4 vCPUs (AMD EPYC).", "Our DFT code, r²SCAN+rVV10 single point, 2 runs (10 atoms): 38 s (96 k-points, light settings) and 1.8 min (36 k-points, spin-polarised) on 4 vCPUs (Intel Xeon).", "Our DFT code, r²SCAN+rVV10 single point (10 atoms, 96 k-points, spin-polarised, light settings): 18 s on 16 vCPUs (Intel Xeon).", "Our DFT code, r²SCAN+rVV10 relaxation, 2 runs (10 atoms): 18 s (240 k-points, 3 steps) and 36 s (96 k-points, spin-polarised, 5 steps) on 16 vCPUs (AMD EPYC).", "Our DFT code, r²SCAN+rVV10 single point with band energies (10 atoms, 120 k-points, bands at 138 k-points): 41 s on 16 vCPUs (Intel Xeon).", "Our DFT code, r²SCAN+rVV10 single point with density of states (10 atoms, 54 k-points, 432-point k-mesh for the density of states): 26 s on 16 vCPUs (Intel Xeon).", "Our DFT code, r²SCAN+rVV10+SOC single point with density of states (10 atoms, 54 k-points, 432-point k-mesh for the density of states): 42 s on 16 vCPUs (AMD EPYC).", "Together these used 58 vCPU-minutes."]}}